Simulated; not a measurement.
{"material": "P3₁21 GeO₂(10-10) on monolayer WS₂", "what": "A dielectric film's permittivity, and the inverse capacitance of its ideal interface, calculated in r²SCAN+rVV10", "check_against_measurements": "The interface capacitance from this method failed its check against measurements, so it is only an ideal, abrupt interface's and shouldn't be taken for a real device's. On six measured capacitors it did worse than guessing, being about 60 m²/F too low for two of amorphous Al₂O₃, for which sapphire stood in, and from 7 too low to 9 too high for the others. The permittivities were far better than guessing, but also missed the bars that were set beforehand: the static one through a few crystals with soft modes, and the electronic one narrowly.", "cell": {"method": "Both lattices are from r²SCAN+rVV10 in VASP, and the channel is strained to fit the film. This is the pair's smallest fit, whose faces needn't be those that would grow. The learned potential PET-MAD, with D3's dispersion, relaxed 64 placings and chose the endings and how the two lie, on a thicker channel that was then cut to one layer. r²SCAN+rVV10 in our DFT code then relaxed the stack to 0.01 eV/Å, within any symmetry that it nearly had, and with the channel's furthest plane of atoms held where that potential left it. The DFT runs have no spin. It wasn't searched for unstable modes, and nothing tests whether the two would react.", "film": {"bulk_lattice_lengths_A": [4.927, 4.927, 5.651], "atoms": 180, "thickness_between_outer_atoms_A": 19.9, "plane_at_the_interface_before_relaxing": "8 O"}, "channel": {"bulk_lattice_lengths_A": [3.167, 3.167, 12.419], "atoms": 39, "thickness_between_outer_atoms_A": 3.2, "plane_at_the_interface_before_relaxing": "13 S", "strain_in_the_plane": "−0.4% and −1.0%"}, "shortest_distance_across": "2.95 Å, from the channel's S to the film's O"}, "warnings": ["The film meets the channel with a bare cut of its crystal, whose atoms lack neighbours. A real, passivated face may lie further off, and each Å of vacuum adds 11.3 m²/F."], "definitions": "The permittivity is along the film's normal. For a film of thickness t, 1/C per area is t/(ε ε₀) plus this one interface's inverse capacitance, and a capacitor's other interface adds its own. t counts from where the film would begin if all its atoms had the density of its middle, and each Å by which that plane is moved into the film adds 11.29/ε m²/F. A negative value only means that the film acts thinner than t. The added oxide thickness is the same quantity in Å of SiO₂. The channel's quantum capacitance is left out, and is a further term in series, which can be far larger. Here t counts from 2.25 Å above the channel's highest atom. Our DFT code's own output counts t from the input's dielectric_boundary, midway between the two sides, so it prints another value.", "with_relaxed_ions": {"method": "r²SCAN+rVV10, on 3×3 k-points with 0.026 eV of Fermi–Dirac smearing. A charged sheet over the film draws in 3×10¹² holes per cm², and the values come from a straight line through the potential's change in the film. The ions relax in its field, at 0 K, with the film free along its normal and in shear but clamped in its plane. Constant forces cancel those that the first relaxation left. Electrons were tried first, with frozen ions, and gave no value.", "program": "Our DFT code (PAW, 500 eV)", "known_error": "The permittivity was a median of 4% from measurements at room temperature, on 39 crystals, but four of the five measured above 30 came out 18 to 110% too high. The inverse capacitance failed its check, and in trials on about 40 stacks a thicker film, a tighter relaxation or an electrode's finer k-mesh moved it by up to 0.8 m²/F, but for one that then fell into another structure.", "warnings": ["Some of these results are doubtful; see the notes after them."], "errors_from_the_lines_bend_and_any_leak_alone": {"permittivity": 0.07, "inverse_capacitance_m2_per_F": 0.2}, "static_permittivity": 6.48, "inverse_interface_capacitance_m2_per_F": 8.2, "added_oxide_thickness_A": 2.8, "notes_on_the_results": {"warnings": ["The gate stack's results may be inaccurate because the permittivity varies by 1.1% near the middle of the film. Use a thicker film of one material."]}}, "with_frozen_ions": {"method": "r²SCAN+rVV10, on 3×3 k-points with 0.026 eV of Fermi–Dirac smearing. A charged sheet over the film draws in 3×10¹² holes per cm², and the values come from a straight line through the potential's change in the film. The ions are frozen. Electrons were tried first, with frozen ions, and gave no value.", "program": "Our DFT code (PAW, 500 eV)", "known_error": "The permittivity was 5% too high on average, against 36 measured crystals. This inverse capacitance wasn't compared with measurements. A k-mesh twice as fine moved it by up to 0.3 m²/F on ten electrodes. VASP repeated it within 0.5 on five of the six stacks that had a value in both codes.", "errors_from_the_lines_bend_and_any_leak_alone": {"permittivity": 0.01, "inverse_capacitance_m2_per_F": 0.2}, "electronic_permittivity": 2.99, "inverse_interface_capacitance_m2_per_F": 9.1, "added_oxide_thickness_A": 3.1}, "bulk_crystal": {"method": "The dielectric response of the film's bulk crystal in r²SCAN+rVV10, along the film's normal, at 0 K and in a fixed cell", "program": "our DFT code", "known_error": "Against measurements, the electronic value was 5% too high on average (41 crystals). The static one was a median of 5% off (43), but up to 60% too high where a mode is soft, and over three times too high in rutile.", "pressure_at_this_lattice_GPa": -0.1, "static_permittivity": 6.02, "electronic_permittivity": 2.99}, "structure": {"about": "As relaxed above. The first 180 atoms are the film's.", "cell_in_the_plane_A": [[0.0, 11.301], [-9.855, -5.651]], "symbols": "O Ge O O O Ge Ge O O O Ge O O O Ge Ge O O O Ge O O O Ge Ge O O O Ge O O O Ge Ge O O O Ge O O O Ge Ge O O O Ge O O O Ge Ge O O O Ge O O O Ge Ge O O O Ge O O O Ge Ge O O O Ge O O O Ge Ge O O O Ge O O O Ge Ge O O O Ge O O O Ge Ge O O O Ge O O O Ge Ge O O O Ge O O O Ge Ge O O O Ge O O O Ge Ge O O O Ge O O O Ge Ge O O O Ge O O O Ge Ge O O O Ge O O O Ge Ge O O O Ge O O O Ge Ge O O O Ge O O O Ge Ge O O O Ge O O O Ge Ge O O S W S S W S S W S S W S S W S S W S S W S S W S S W S S W S S W S S W S S W S", "positions_A": "-1.54 0.28 31.68; -5.78 1.63 30.80; -1.02 3.11 31.70; -4.13 1.19 30.43; -3.28 4.16 30.30; -1.64 4.44 30.76; -4.09 -0.25 29.39; -0.79 4.80 29.24; -1.56 2.04 29.25; -3.42 0.26 27.88; -2.35 1.66 27.76; -3.24 3.11 27.40; -1.22 1.22 26.50; -0.55 4.12 26.07; -3.83 3.62 25.83; -1.37 -0.14 25.41; -3.00 4.99 25.12; -3.65 2.21 24.81; -0.76 0.38 23.86; -4.66 1.74 23.48; -0.69 3.16 23.14; -3.63 1.25 22.17; -2.98 4.13 21.82; -1.34 3.61 21.58; -3.78 -0.14 21.12; -0.53 4.99 20.87; -1.11 2.17 20.60; -3.18 0.37 19.57; -2.09 1.71 19.24; -3.00 3.20 18.98; -0.99 1.16 17.99; -0.39 3.97 17.31; -3.72 3.66 17.46; -1.19 -0.10 16.79; -2.91 5.01 16.73; -3.58 2.16 16.60; -0.56 0.49 15.28; -4.34 1.79 15.07; -9.48 -2.72 13.98; -3.06 0.99 14.26; -2.21 3.86 13.41; -1.00 2.90 12.65; -3.08 0.60 12.55; 0.11 4.01 11.79; -1.35 1.28 12.16; -1.54 5.93 31.68; -5.78 7.28 30.80; -1.02 8.76 31.70; -4.13 6.84 30.43; -3.28 -1.50 30.30; -1.64 10.09 30.76; -4.09 5.41 29.39; -0.79 10.45 29.24; -1.56 7.68 29.25; -3.42 5.91 27.88; -2.35 7.31 27.76; -3.24 8.77 27.41; -1.22 6.87 26.50; -0.55 9.77 26.07; -3.82 -2.03 25.85; -1.37 5.51 25.40; -3.00 -0.67 25.12; -3.64 7.86 24.84; -0.76 6.03 23.86; -4.66 7.40 23.50; -0.68 8.81 23.15; -3.62 6.90 22.20; -2.98 -1.53 21.83; -1.33 9.26 21.59; -3.79 5.52 21.14; -0.54 10.64 20.87; -1.11 7.82 20.62; -3.19 6.05 19.59; -2.09 7.37 19.25; -2.94 8.89 18.97; -1.00 6.78 18.01; -0.42 9.68 17.19; -3.65 -1.92 17.45; -1.24 5.45 16.89; -2.86 -0.59 16.64; -3.52 7.87 16.60; -0.72 5.95 15.32; -4.40 7.51 15.14; -0.21 8.49 14.01; -3.16 6.91 14.09; -2.40 -1.15 12.70; -1.11 9.02 12.56; -3.38 6.89 12.36; -9.58 4.21 11.81; -1.79 7.53 11.83; -6.47 5.93 31.68; -0.85 1.63 30.79; -5.95 -2.54 31.70; -9.06 -4.46 30.42; -8.21 -1.50 30.29; -6.57 -1.22 30.76; -9.02 5.40 29.39; -5.72 -0.86 29.24; -6.48 -3.62 29.25; -8.35 5.91 27.87; -7.28 -3.99 27.76; -8.16 -2.53 27.40; -6.15 6.87 26.50; -5.48 -1.53 26.07; -8.75 -2.03 25.84; -6.30 5.51 25.40; -7.93 -0.67 25.11; -8.57 -3.45 24.83; -5.68 6.03 23.86; -9.58 -3.91 23.50; -5.63 -2.49 23.14; -8.55 -4.42 22.19; -7.92 -1.54 21.78; -6.26 -2.01 21.59; -8.75 5.51 21.13; -5.44 -0.63 20.89; -6.07 -3.42 20.57; -8.12 6.01 19.59; -7.08 -3.94 19.25; -8.03 -2.54 18.79; -6.02 6.85 17.98; -5.32 -1.44 17.53; -8.56 -2.12 17.18; -6.17 5.55 16.83; -7.76 -0.73 16.47; -8.18 -3.55 16.19; -5.58 6.24 15.35; -9.00 -4.27 14.83; -5.06 -2.27 14.55; -8.18 6.15 13.58; -6.97 -1.89 12.58; -5.19 -1.82 12.83; -8.10 4.66 12.63; -4.71 -0.23 12.29; -4.64 8.06 11.94; -6.47 0.28 31.68; -0.85 7.28 30.80; -5.95 3.11 31.70; -9.06 1.19 30.42; -8.21 4.15 30.29; -6.57 4.44 30.76; -9.02 -0.25 29.39; -5.72 4.80 29.24; -6.48 2.03 29.24; -8.35 0.26 27.87; -7.28 1.66 27.76; -8.16 3.12 27.40; -6.15 1.22 26.50; -5.48 4.12 26.06; -8.75 3.62 25.84; -6.29 -0.14 25.40; -7.93 4.98 25.11; -8.56 2.20 24.83; -5.68 0.37 23.85; -9.58 1.74 23.49; -5.64 3.14 23.11; -8.54 1.22 22.19; -7.93 4.11 21.78; -6.27 3.64 21.56; -8.74 -0.15 21.12; -5.44 5.03 20.89; -6.12 2.27 20.49; -8.14 0.36 19.57; -7.14 1.74 19.19; -8.12 3.08 18.65; -6.07 1.24 17.92; -5.40 4.14 17.53; -8.62 3.50 17.04; -6.16 -0.08 16.79; -7.77 4.93 16.43; -8.38 2.11 15.98; -5.65 0.64 15.29; -9.38 1.39 14.72; -4.78 3.33 14.31; -8.48 0.34 13.61; -6.65 3.97 12.33; -3.90 3.70 12.81; -8.52 -1.30 13.00; -4.00 5.27 11.95; -3.83 2.21 11.86; -6.88 1.66 6.00; -5.12 2.09 7.58; -6.89 1.66 9.15; -4.61 3.83 6.00; -2.85 4.26 7.58; -4.62 3.83 9.14; -7.65 4.70 6.00; -5.88 5.13 7.57; -7.65 4.70 9.15; -2.34 6.00 6.00; -0.57 6.44 7.57; -2.34 6.00 9.14; -5.37 6.87 6.00; -3.61 7.31 7.57; -5.38 6.86 9.14; -8.40 -3.56 6.01; -6.64 -3.13 7.58; -8.40 -3.56 9.16; -0.06 8.18 6.00; -8.15 2.96 7.58; -0.06 8.17 9.14; -3.10 9.04 6.00; -1.33 9.48 7.57; -3.10 9.05 9.14; -6.13 -1.39 6.00; -4.36 -0.95 7.57; -6.13 -1.38 9.15; -9.16 -0.52 6.00; -7.39 -0.08 7.57; -9.15 -0.50 9.13; -0.82 -0.08 6.01; -8.91 6.00 7.58; -0.83 -0.08 9.15; -3.85 0.79 6.01; -2.09 1.22 7.58; -3.85 0.78 9.14; -1.58 2.96 6.01; -9.67 -2.25 7.58; -1.58 2.97 9.15"}, "notes_on_the_results": {"warnings": ["At the interface, 2 O of the film's atoms lost at least half of their bonds within it."]}, "run_times": ["structure search with the learned potential PET-MAD and D3 (258 atoms): 1,250 s on 16 vCPUs (AMD EPYC).", "r²SCAN+rVV10 relaxation of the stack in our DFT code (219 atoms): 919 s on 32 vCPUs (AMD EPYC).", "r²SCAN+rVV10 gating of the stack in our DFT code, with no result: 825 s on 32 vCPUs (AMD EPYC).", "r²SCAN+rVV10 gating of the stack with frozen ions in our DFT code (219 atoms): 680 s on 32 vCPUs (AMD EPYC).", "r²SCAN+rVV10 gating of the stack with relaxed ions in our DFT code (219 atoms): 3,676 s on 60 vCPUs (Intel Xeon).", "r²SCAN+rVV10 dielectric response of the bulk crystal in our DFT code (9 atoms): 50 s on 16 vCPUs (AMD EPYC)."]}